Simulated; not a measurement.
{"formula": "Cr(NH3)2F3", "space_group": "C2/m", "property": "magnetic ground state among collinear orders", "method": {"name": "r²SCAN+U+rVV10 (U = 1 eV on Cr)", "program": "dft", "known_error": "On oxides and halides with a U in our tests, it told rightly whether a magnet has a net moment or is an antiferromagnet in 158 of 184, missed measured ordered moments by 0.3 μB on average, and gave an order to 10 of 11 that really have none. Its competing phases and elements may have used any of our builds. Put on one zero, their energies agreed within 0.13 meV per atom in nine of ten, but about one magnetic run in fifty ended in another state."}, "notes": ["The moments are spins alone, and a site's is that within a sphere whose radius is about 0.4 of its atom's shortest bond.", "In our tests on oxides, the gap in r²SCAN with a U missed measured ones by 0.5 eV on average, and was about as often too wide as too narrow."], "caution": "Some of these results are doubtful; see the notes after them.", "values": {"magnetic_order": "antiferromagnetic", "kind_of_order_is_decided_in_this_method": true, "net_moment_μB_per_formula_unit": 0.0, "site_moments_μB": {"Cr": [2.38, -2.38]}, "list_of_orders": [{"order": "the ground state's order (spins opposed in all of the Cr–Cr pairs at 3.90 Å, half at 5.29 Å, half at 5.44 Å and none at 6.81 Å)", "energy_meV_per_magnetic_atom": -16.0}, {"order": "spins opposed in all of the Cr–Cr pairs at 3.90 Å, half at 5.29 Å, half at 5.44 Å and all at 6.81 Å", "energy_meV_per_magnetic_atom": -15.9}, {"order": "spins opposed in none of the Cr–Cr pairs at 3.90 Å, all at 5.29 Å, none at 5.44 Å and all at 6.81 Å", "energy_meV_per_magnetic_atom": -0.2}, {"order": "parallel spins", "energy_meV_per_magnetic_atom": 0}]}, "structure": {"cell": {"a": 9.836, "b": 3.895, "c": 6.816, "beta": 131.95}, "sites": [["Cr", "2a", 0, 0, 0], ["N", "4i", 0.2819, 0, 0.2866], ["H", "4i", 0.3317, 0, 0.474], ["H", "8j", 0.1613, 0.292, 0.7271], ["F", "2b", 0, 0.5, 0], ["F", "4i", 0.015, 0, 0.738]], "relaxed_in": "r²SCAN+U+rVV10 (U = 1 eV on Cr)", "starting_structure": "a calculated one, made by putting other elements into a structure from the Materials Project or the Crystallography Open Database and relaxing it with the learned potential PET-OMat"}, "ground_state": {"method": "r²SCAN+U+rVV10", "program": "dft", "energy_above_hull_meV_per_atom": 3}, "notes_on_the_results": {"notes": ["By their coarse meshes of k-points, the list's energies can be several meV off.", "Spins are opposed in all of the Cr–Cr pairs at 3.89 Å and in half at 5.29 Å. The spins form alternating (110) layers, 3.4 Å apart. The pairs that F bridges at over 140° are Cr–F–Cr at 3.89 Å (180°), all opposed.", "This is the lowest state found from 11 collinear starts. The list's distances and energies, per Cr, are from rougher runs with fewer k-points, on the structure relaxed from parallel spins. With the two compared states relaxed and with the full k-points, this state lies 16.2 meV per Cr below parallel spins. The list leaves out further states, from 0.0 up."]}}